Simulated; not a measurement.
{"formula": "BiCuF6", "space_group": "R-3", "property": "altermagnetism and spin splitting", "method": {"name": "r²SCAN+U (U = 3 eV on Cu)", "program": "dft", "known_error": "Its classing of a given order agreed with a second analysis for all 137 antiferromagnets in our tests, so it is as sure as the calculated order and structure."}, "notes": ["The values leave out spin–orbit coupling.", "The remaining notes are on the crystal's structure and ground state.", "In our tests on five chlorides and bromides, the gap in r²SCAN with a U was up to 1.5 eV too narrow. We have tested no fluoride, whose gap may be several eV too narrow.", "r²SCAN+U can choose the wrong magnetic order, or give one to a crystal that really has none.", "Where Cu is beyond divalent, the gap and the moments can be false: r²SCAN with a U gave both to LaCuO₃, whose films are paramagnetic metals (Wang et al., arXiv:2504.07369, 2025)."], "caution": "The crystal's structure or ground state is in some doubt; see the notes after the results.", "structure": {"cell": {"a": 5.221, "c": 14.46}, "sites": [["Bi", "3a", 0, 0, 0], ["Cu", "3b", 0, 0, 0.5], ["F", "18f", 0.0372, 0.3744, 0.2431]], "relaxed_in": "r²SCAN+U (U = 3 eV on Cu)", "starting_structure": "a calculated one, made by putting other elements into a structure from the Materials Project or the Crystallography Open Database and relaxing it with the learned potential PET-OMat"}, "values": {"is_altermagnet": false, "largest_spin_moment_within_a_sphere_μB": 1.19}, "ground_state": {"method": "r²SCAN+U", "program": "dft", "energy_above_hull_meV_per_atom": 33, "magnetic_order": "antiferromagnetic"}, "notes_on_the_results": {"notes": ["In the calculated order, spins are opposed in 2/3 of the Cu–Cu pairs at 5.22 Å and in 1/3 at 5.69 Å. The real crystal's pattern can be another.", "It isn't an altermagnet, since a translation takes one spin's atoms to the other's, which makes the two spins' bands the same at every k-point. None of the orders that were searched is one.", "The remaining notes are on the crystal's structure and ground state.", "In its magnetic order, a distortion strains the crystal by up to 0.2%, which is averaged out in the structure that is given."]}}